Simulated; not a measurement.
{"formula": "Nb2Co5GaB2", "space_group": "P4/mbm", "property": "electric field gradients and quadrupole couplings", "method": {"name": "r²SCAN", "program": "dft", "known_error": "In our tests on 74 crystals, none a known magnet or with a U, 83 quadrupole couplings lay typically 10% from the measured ones, but small ones can be far off, and in four salts with nearly degenerate d orbitals Fe's Mössbauer splittings were mostly 1.6 to 3 times too large."}, "notes": ["The gradients are for atoms at rest. Vzz is the tensor's principal value of largest size. A coupling is the size of eQVzz/h, for the isotope's tabulated quadrupole moment Q (Stone, IAEA, INDC(NDS)-0833, 2021). A site's number counts its element's sites in the structure's order.", "At Nb, Co1, Co2 and B, a coarser mesh of k-points may change the gradient by up to a quarter, or by 0.04 × 10²¹ V/m² where it is small.", "The gradients are those of the magnetic state, whose order, uneven filling of the orbitals or slight distortion can give a site a gradient or an asymmetry that the structure's symmetry forbids. Where it makes a site's atoms differ, the largest is given. An NQR line leaves out the hyperfine field of that order, which would split it.", "The remaining notes are on the crystal's structure and ground state.", "r²SCAN puts the magnetic metals Cr, Fe and Co too low in energy beside many of their compounds, so one that has been made can seem unstable, most of all where that element is among its competing phases.", "r²SCAN can give a metal moments that are too large, or that the real one lacks, and can choose the wrong order."], "caution": "The crystal's structure or ground state is in some doubt; see the notes after the results.", "values": {"sites": {"Nb": {"Vzz_1e21_V_per_m2": 6.74, "asymmetry": 0.19, "isotope": "93Nb", "quadrupole_coupling_size_MHz": 52.2, "highest_NQR_line_MHz": 8.67}, "Co1": {"Vzz_1e21_V_per_m2": 4.11, "asymmetry": 0.22, "isotope": "59Co", "quadrupole_coupling_size_MHz": 41.8, "highest_NQR_line_MHz": 8.91}, "Co2": {"Vzz_1e21_V_per_m2": 2.46, "asymmetry": 0.57, "isotope": "59Co", "quadrupole_coupling_size_MHz": 25.0, "highest_NQR_line_MHz": 5.18}, "Ga": {"Vzz_1e21_V_per_m2": 3.21, "asymmetry": 0.0, "Vzz_axis": "along c", "isotope": "69Ga", "quadrupole_coupling_size_MHz": 13.3, "highest_NQR_line_MHz": 6.63}, "B": {"Vzz_1e21_V_per_m2": 0.04, "asymmetry": 0.77, "isotope": "11B", "quadrupole_coupling_size_MHz": 0.04, "highest_NQR_line_MHz": 0.022}}}, "structure": {"cell": {"a": 8.73, "c": 2.878}, "sites": [["Nb", "4g", 0.178, 0.678, 0], ["Co", "2c", 0, 0.5, 0.5], ["Co", "8j", 0.0665, 0.2216, 0.5], ["Ga", "2a", 0, 0, 0], ["B", "4g", 0.3797, 0.8797, 0]], "relaxed_in": "r²SCAN", "starting_structure": "a calculated one from the Alexandria database"}, "ground_state": {"method": "r²SCAN", "program": "dft", "energy_above_hull_meV_per_atom": 24, "magnetic_order": "ferromagnetic", "kind_of_order_is_decided_in_this_method": false}, "notes_on_the_results": {"notes": ["By Löwdin's projections, Ga's p orbital along the axis of Vzz holds 0.79 electrons, and the two across it 0.94 each on average. These counts move charge from anions to cations, so they compare only between sites with like neighbours, and to about 0.03 electron. In our tests an imbalance of under 0.2 electron followed the gradient poorly.", "The remaining notes are on the crystal's structure and ground state.", "The magnetic order is undecided, since the lowest states are too close to rank with confidence."]}, "run_times": {"this_property": ["r²SCAN single point with electric field gradients, 2 runs (20 atoms, spin-polarised): 57 s (384 k-points) and 1.8 min (864 k-points) on 16 vCPUs (AMD EPYC).", "r²SCAN single point (20 atoms, 384 k-points, spin-polarised): 89 s on 16 vCPUs (AMD EPYC).", "Together these used 67 vCPU-minutes."]}}